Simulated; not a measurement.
{"formula": "C2H10O3S", "space_group": "P2_1/c", "property": "spin–orbit splittings at the band edges", "method": {"name": "r²SCAN with spin–orbit coupling", "program": "dft", "known_error": "In our tests on 11 semiconductors with no atom heavier than tellurium, r²SCAN's split-off energies were typically 5% under the measured ones (in Carrier and Wei, arXiv:cond-mat/0403409), while its gaps are usually too narrow, and its spin splittings have had only one test against measurement (Sakano et al., arXiv:1205.3005)."}, "notes": ["The bands, and so the gap, were made self-consistent with spin–orbit coupling, with no atom moved.", "The crystal has an inversion, which with time reversal keeps every level twofold, so no band's spins are split.", "Coordinates of k are in the reciprocal axes of the conventional cell.", "The remaining notes are on the crystal's structure and ground state.", "In a crystal of molecules, the gap in r²SCAN+rVV10 was typically 35 to 45% narrower than by G₀W₀ in our tests."], "structure": {"cell": {"a": 6.29, "b": 8.812, "c": 10.573, "beta": 106.02}, "sites": [["C", "4e", 0.0319, 0.2229, 0.4561], ["C", "4e", 0.2881, 0.6667, 0.9254], ["H", "4e", 0.0498, 0.6493, 0.1258], ["H", "4e", 0.1321, 0.1928, 0.924], ["H", "4e", 0.1298, 0.1567, 0.5391], ["H", "4e", 0.1552, 0.6157, 0.8482], ["H", "4e", 0.2177, 0.1249, 0.217], ["H", "4e", 0.2297, 0.0052, 0.7931], ["H", "4e", 0.3529, 0.1475, 0.7563], ["H", "4e", 0.3567, 0.586, 0.0042], ["H", "4e", 0.4187, 0.7102, 0.8857], ["H", "4e", 0.4707, 0.0827, 0.2612], ["O", "4e", 0.0563, 0.5801, 0.3763], ["O", "4e", 0.3176, 0.0399, 0.7353], ["O", "4e", 0.3621, 0.1591, 0.2713], ["S", "4e", 0.1782, 0.676, 0.4945]], "relaxed_in": "r²SCAN+rVV10", "starting_structure": "a measured one, of the deuterated compound, from the Crystallography Open Database"}, "values": {"r²SCAN_gap_without_the_coupling_eV": 5.3, "r²SCAN_gap_with_the_coupling_eV": 5.3, "valence_top_at": "Γ", "conduction_bottom_at": "zone-boundary point k = (0.5, 0, 0)", "valence_spin_splitting_meV": 0, "valence_spin_splitting_coefficient_α_eV_Å": 0, "conduction_spin_splitting_meV": 0, "conduction_spin_splitting_coefficient_α_eV_Å": 0}, "ground_state": {"method": "r²SCAN+rVV10", "program": "dft", "energy_above_hull_meV_per_atom": 97, "magnetic_order": "none"}, "notes_on_the_results": {"notes": ["Without the coupling, neither edge is a threefold level that lies clear of the other bands, so no split-off energy is given.", "The remaining notes are on the crystal's structure and ground state.", "Its volume ends 9% smaller than in the measured structure from which it began. The calculation leaves out thermal and zero-point expansion."]}, "run_times": {"this_property": ["r²SCAN single point, 2 runs (64 atoms): 8 s (20 k-points) and 16 s (72 k-points) on 16 vCPUs (AMD EPYC).", "r²SCAN single point with band energies, 2 runs (64 atoms, 20 k-points): 12 s (bands at 21 k-points) and 21 s (bands at 69 k-points) on 16 vCPUs (AMD EPYC).", "r²SCAN+SOC single point with band energies (64 atoms, 20 k-points, with a search for the band edges over many further k-points): 26 s on 16 vCPUs (AMD EPYC).", "Together these used 22 vCPU-minutes."]}}